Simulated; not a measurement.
{"formula": "Ti2Cu", "space_group": "I4/mmm", "property": "Bader charges", "method": {"name": "r²SCAN, with Bader's analysis of the density", "program": "our DFT code", "known_error": "In our tests on over 100 crystals, our DFT code's and VASP's mean charges of an element differed by 0.01 e in the median, and by about 0.3 e at most, in perchlorates, where our DFT code's match a calculation with all the electrons."}, "notes": ["A Bader charge is not an oxidation state: in a salt it's usually smaller, and in an alloy it also counts how the atoms share the space.", "Our own script averages the atoms' charges, and gives any maximum of the density on a bond between two like atoms of a non-metal or metalloid to those atoms.", "Electrons between the atoms, as in an electride, count as an atom's unless the density has a maximum there."], "caution": "Some of these results are doubtful; see the notes after them.", "structure": {"cell": {"a": 2.922, "c": 10.681}, "sites": [["Ti", "4e", 0, 0, 0.3387], ["Cu", "2a", 0, 0, 0]], "relaxed_in": "r²SCAN", "starting_structure": "a calculated one from the Materials Project"}, "values": {"mean_charges_e": {"Ti": null, "Cu": -1.2}, "mean_basin_volumes_Å3": {"Ti": 13.1, "Cu": 18.1}, "electrons_outside_the_atoms_per_formula_unit": null}, "ground_state": {"method": "r²SCAN", "program": "our DFT code", "energy_above_hull_meV_per_atom": 0, "magnetic_order": "none"}, "notes_on_the_results": {"notes": ["The density has maxima away from the nuclei, whose 0.30 electrons per formula unit belong to no atom.", "Some are so faint that a small change of the density could remove them. Ti has +0.75 e with them and about +0.60 without, so its charge is not settled.", "The basins leave out 3% of the cell, where the density is under 0.001 electrons per bohr³ or belongs to no atom."]}, "run_times": {"this_property": ["Our DFT code, r²SCAN single point with Bader charges (3 atoms, 4,608 k-points): 12 s on 4 vCPUs (AMD EPYC)."]}}